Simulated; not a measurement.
{"formula": "BeS", "space_group": "P6_3mc", "property": "second-order optical susceptibility", "method": {"name": "r²SCAN perturbation theory to third order, for the electrons at low frequency with the ions held", "program": "The DFT code, with our own scripts for the figures over directions", "known_error": "In our tests on 17 crystals with gaps over 1.5 eV in r²SCAN, a main entry was typically 15% from the one measured with infrared light and at worst 3 times it, in NaNO₂, and small entries were far rougher."}, "notes": ["The response has local fields but no excitons, and keeps r²SCAN's own gap, which is about 4.5 eV on its k-mesh, though a mesh can miss the band edges.", "d is half of χ⁽²⁾, in Voigt's notation with x along a and z along c. Symmetry, and Kleinman's at low frequency, gives the entries that aren't listed, and all change sign in the inverted crystal.", "A powder's d is Kurtz and Perry's root mean square over orientations, which ignores phase matching. The largest d is a size, without its sign.", "Miller's ratio is the powder's d over the cube of the mean linear susceptibility.", "The remaining notes are on the crystal's structure and ground state.", "The gap in r²SCAN is typically 20 to 30% too narrow, by our tests."], "values": {"powder_d_pm_per_V": 1.66, "largest_d_with_pump_and_harmonic_polarised_alike_pm_per_V": 3.8, "light_polarised_for_that_d": "along c", "d_pm_per_V": {"d33": 3.8, "d31": -1.12}, "refractive_indices_for_light_polarised": {"across c": 2.216, "along c": 2.239}, "miller_ratio_pm_per_V": 0.027}, "structure": {"cell": {"a": 3.434, "c": 5.661}, "sites": [["Be", "2b", "1/3", "2/3", 0], ["S", "2b", "1/3", "2/3", 0.374]], "relaxed_in": "r²SCAN", "starting_structure": "a calculated one from the Alexandria database"}, "ground_state": {"method": "r²SCAN", "program": "dft", "energy_above_hull_meV_per_atom": 8, "magnetic_order": "none"}, "notes_on_the_results": {"notes": ["The remaining notes are on the crystal's structure and ground state.", "The crystal lies 8 meV per atom above another structure of this formula, a measured one (COD 9008836) in space group F-43m."]}, "run_times": {"this_property": ["r²SCAN DFPT Raman tensors and χ⁽²⁾ with their ground state (4 atoms, 75 k-points, 600-point k-mesh for the density and further k-points of its own for the field's response): 16 s on 16 vCPUs (Intel Xeon)."]}}